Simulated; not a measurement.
{"formula": "Ca5NbN5", "space_group": "Cm", "property": "band gap under pressure", "method": {"name": "r²SCAN, from cells of slightly less and more volume with the shape and atoms relaxed, at 0 K", "program": "dft", "known_error": "In our tests of r²SCAN on nine mostly stiff crystals without moments, the gap's dE/d ln V was on average 1.0 eV from the measured one and its dE/dP 7 meV per GPa, though a soft crystal's error per GPa can be many times that."}, "caution": "Some of these results are doubtful; see the notes after them.", "values": {"gap_slope_with_pressure_meV_per_GPa": -2.6, "gap_slope_with_log_volume_eV": 0.24, "least_direct_gap_slope_with_log_volume_eV": 0.47, "hydrostatic_bulk_modulus_GPa": 92.5}, "structure": {"cell": {"a": 11.963, "b": 6.936, "c": 8.788, "beta": 100.24}, "sites": [["Ca", "2a", 0, 0, 0], ["Ca", "2a", 0.0966, 0, 0.6746], ["Ca", "2a", 0.3665, 0, 0.3343], ["Ca", "2a", 0.5064, 0, 0.0434], ["Ca", "4b", 0.1226, 0.2413, 0.3493], ["Ca", "4b", 0.2376, 0.2552, 0.0173], ["Ca", "4b", 0.3622, 0.261, 0.6572], ["Nb", "2a", 0.6081, 0, 0.7299], ["Nb", "2a", 0.871, 0, 0.2797], ["N", "2a", 0.1835, 0, 0.1551], ["N", "2a", 0.2468, 0, 0.541], ["N", "2a", 0.5573, 0, 0.5103], ["N", "2a", 0.7035, 0, 0.2029], ["N", "2a", 0.7745, 0, 0.8067], ["N", "2a", 0.9256, 0, 0.4987], ["N", "4b", 0.0487, 0.2764, 0.833], ["N", "4b", 0.4276, 0.2741, 0.1816]], "relaxed_in": "r²SCAN", "starting_structure": "a calculated one from the Materials Project"}, "ground_state": {"method": "r²SCAN", "program": "dft", "energy_above_hull_meV_per_atom": 18, "band_gap_eV": 1.01, "magnetic_order": "none"}, "notes_on_the_results": {"notes": ["With 2% less and more volume (steps of 0.02 in ln V), and the shape and atoms relaxed, the pressure changes by +1.92 and −1.78 GPa, which is a bulk modulus of 92.5 GPa. Each 1% of volume changes a by 0.38%, b by 0.33% and c by 0.32%, and the angles too.", "The r²SCAN gap changes by −5 meV when squeezed and by +5 meV when stretched, so dE/d ln V is 0.24 eV and dE/dP is −2.6 meV per GPa.", "The least direct gap changes by −10 meV when squeezed and by +9 meV when stretched, so its dE/d ln V is 0.47 eV and its dE/dP is −5.1 meV per GPa.", "A slope of under 1 eV in the volume is within the method's error, so even its sign is unsure.", "The remaining notes are on the crystal's structure and ground state.", "The crystal lies 18 meV per atom above another structure of this formula, one built by analogy with a form of Sr₅NbN₅, in space group Pbcm.", "At its size, the gap in r²SCAN is typically 20 to 40% too narrow, by our tests, and can be under half the real one."]}, "run_times": {"this_property": ["r²SCAN relaxation in a fixed cell, 7 runs (22 atoms, 128 k-points): from 35 s (3 steps) to 89 s (5 steps) on 16 vCPUs (AMD EPYC), summing to 5.9 min.", "r²SCAN single point with band energies, 3 runs (22 atoms, 30 k-points, bands at 42 k-points): 15 to 17 s each on 16 vCPUs (AMD EPYC), summing to 48 s.", "Together these used 1.8 vCPU-hours."]}}